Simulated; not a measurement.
{"formula": "ZrCuAl", "space_group": "Imma", "property": "magnetic moments under pressure", "method": {"name": "r²SCAN, from cells of slightly less and more volume with the shape and atoms relaxed, at 0 K", "program": "dft", "known_error": "In our tests of r²SCAN on three strongly magnetic metals, the net moment's fall with pressure was within 12% of the measured one in two of them, but three times too small in YFe₂, and in 29 crystals whose d ln m/d ln V was 1 or more, another meta-GGA found no magnetic order in half, and typically differed by a factor of two in the rest."}, "notes": ["The remaining notes are on the crystal's structure and ground state.", "r²SCAN can give a metal moments that are too large, or that the real one lacks, and can choose the wrong order."], "structure": {"cell": {"a": 5.16, "b": 5.242, "c": 7.204}, "sites": [["Zr", "4e", 0, 0.25, 0.6248], ["Cu", "4c", 0.25, 0.25, 0.25], ["Al", "4a", 0, 0, 0]], "relaxed_in": "r²SCAN", "starting_structure": "a calculated one from the Materials Project"}, "values": {"log_moment_slope_with_log_volume": 0.74, "hydrostatic_bulk_modulus_GPa": 127}, "ground_state": {"method": "r²SCAN", "program": "dft", "energy_above_hull_meV_per_atom": 17, "magnetic_order": "ferromagnetic"}, "notes_on_the_results": {"notes": ["With 2% less and more volume (steps of 0.02 in ln V), and the shape and atoms relaxed, in the same magnetic order, the pressure changes by +2.64 and −2.43 GPa, which is a bulk modulus of 127 GPa. Each 1% of volume changes a by 0.32%, b by 0.35% and c by 0.33%.", "The integral of the spin density's size, which is 0.36 μB per atom, changes by −1.51% when squeezed and by +1.46% when stretched, so d ln m/d ln V is 0.74. The net moment changes by −0.016 and +0.015 μB per formula unit.", "The remaining notes are on the crystal's structure and ground state.", "The crystal lies 17 meV per atom above another structure of this formula, one from Alexandria in space group P-62m."]}, "run_times": {"this_property": ["r²SCAN relaxation in a fixed cell, 4 runs (6 atoms, 10×10×10 k-mesh, spin-polarised): from 55 s (2 steps) to 79 s (3 steps) on 4 vCPUs (Intel Xeon), summing to 4.4 min.", "r²SCAN relaxation in a fixed cell, 2 runs (6 atoms, 10×10×10 k-mesh, spin-polarised, 1 step): 18 to 22 s each on 16 vCPUs (Intel Xeon).", "Together these used 28 vCPU-minutes."]}}